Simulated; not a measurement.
{"series": "MoH(Cp)* → Mo(Cp)* + H* (Cp is cyclopentadienyl, C5H5), on the clean faces of conductors", "what_changes": "the face", "about": "These values are gathered from the members' own records, and the series may have further members that aren't given here. A pair of members is compared in the methods that have both. The methods disagree on it if two put it in opposite orders, each by more than any stated margin, and it's otherwise too close to tell if one is within that margin. Signs are counted likewise. A percentage is null where the mean size is within the margin. Agreement between methods doesn't show that they're right.", "quantities": [{"quantity": "the reaction's energy, in eV", "methods_and_checks": ["Plane-wave PAW DFT. rev-vdW-DF2 made the structures and vibrations, from starts that learned potentials proposed, and r²SCAN+rVV10, optB88-vdW and RPBE are single points on those structures. optB88-vdW is close kin to rev-vdW-DF2, so their agreement shows little, and RPBE has no dispersion, so it binds large fragments too weakly. A star marks what is adsorbed. Each fragment is alone in its cell on a clean face, where a film that grows is crowded and rough. Energies are electronic, with no zero-point energy unless they say so. Against 9 binding energies of H, O and small molecules on Ru, Rh and Ir, derived from measurements, the mean absolute error was 0.33 eV (29% of the mean size) in rev-vdW-DF2, 0.49 (43%) in r²SCAN+rVV10, 0.33 (29%) in optB88-vdW and 0.29 (25%) in RPBE. In rev-vdW-DF2, all of them were too strong. RPBE's error is mostly that of NH₃ and two alkanes, which it binds too weakly or not at all. In rev-vdW-DF2, 7 differences between them of over 0.2 eV (0.61 on average) were 25% off, and 100% had the right sign. So rev-vdW-DF2 missed our pass mark (0.2 eV and 25%, with differences under 50% off and 85% right in sign). Trends between faces are barely tested. No measured case had a halogen, a precursor or a large ligand, or was on Mo or a compound. In all 26 whole reactions that were checked against tabulated enthalpies (of metal halides, carbonyls and RuO₄), all four methods put the way from the gaseous precursor to the film too far uphill, by a mean 1.6 to 1.9 eV a molecule (47% to 57% of the mean size). Their spread doesn't show this error, and how it's shared among the steps is unknown."], "members": [{"member": "Mo(110)", "note": "MoH(Cp)* has a ring that lies on the slab, and holds its Mo by only one carbon, so it's well on the way to splitting. Mo(Cp)* has a ring that lies on the slab, and holds its Mo by only one carbon, so it's well on the way to splitting.", "rev-vdW-DF2": 0.06, "r²SCAN+rVV10": 0.04, "optB88-vdW": 0.07, "RPBE": 0.06}, {"member": "Mo(111)", "rev-vdW-DF2": -0.13, "r²SCAN+rVV10": -0.15, "optB88-vdW": -0.16, "RPBE": -0.19}, {"member": "Mo(321)", "rev-vdW-DF2": -0.07, "r²SCAN+rVV10": -0.07, "optB88-vdW": -0.09, "RPBE": -0.11}, {"member": "Mo₃Si(110)", "rev-vdW-DF2": 0.12, "r²SCAN+rVV10": 0.14, "optB88-vdW": 0.17, "RPBE": 0.15}, {"member": "Mo₅Si₃(110)", "rev-vdW-DF2": -0.08, "r²SCAN+rVV10": -0.11, "optB88-vdW": -0.09, "RPBE": -0.11}, {"member": "hexagonal MoSi₂(10-11)", "rev-vdW-DF2": 0.0, "r²SCAN+rVV10": -0.06, "optB88-vdW": -0.04, "RPBE": -0.03}, {"member": "tetragonal MoSi₂(110)", "rev-vdW-DF2": 0.81, "r²SCAN+rVV10": 0.91, "optB88-vdW": 0.74, "RPBE": 0.62}, {"member": "tetragonal MoSi₂(112)", "rev-vdW-DF2": -0.82, "r²SCAN+rVV10": -0.91, "optB88-vdW": -0.88, "RPBE": -0.92}, {"member": "β-Mo₂N(001)", "rev-vdW-DF2": 0.36, "r²SCAN+rVV10": 0.37, "optB88-vdW": 0.29, "RPBE": 0.09}], "agreement": {"margin": 0.05, "all methods but RPBE": {"on_each_member's_sign": {"agree": 7, "disagree": 0, "too_close_to_tell": 2}, "on_each_pair's_order": {"agree": 32, "disagree": 0, "too_close_to_tell": 4}}, "all methods": {"on_each_member's_sign": {"agree": 7, "disagree": 0, "too_close_to_tell": 2}, "on_each_pair's_order": {"agree": 30, "disagree": 1, "too_close_to_tell": 5}}, "r²SCAN+rVV10 against rev-vdW-DF2": {"on_each_member's_sign": {"agree": 7, "disagree": 0, "too_close_to_tell": 2}, "on_each_pair's_order": {"agree": 32, "disagree": 0, "too_close_to_tell": 4}, "mean_difference": -0.01, "mean_absolute_difference_as_percent_of_the_mean_size": 14.3, "mean_absolute_difference_in_changes_between_members_as_percent_of_their_mean_size": 12.9}, "optB88-vdW against rev-vdW-DF2": {"on_each_member's_sign": {"agree": 8, "disagree": 0, "too_close_to_tell": 1}, "on_each_pair's_order": {"agree": 32, "disagree": 0, "too_close_to_tell": 4}, "mean_difference": -0.0267, "mean_absolute_difference_as_percent_of_the_mean_size": 14.7, "mean_absolute_difference_in_changes_between_members_as_percent_of_their_mean_size": 9.9}, "RPBE against rev-vdW-DF2": {"on_each_member's_sign": {"agree": 8, "disagree": 0, "too_close_to_tell": 1}, "on_each_pair's_order": {"agree": 32, "disagree": 1, "too_close_to_tell": 3}, "mean_difference": -0.0767, "mean_absolute_difference_as_percent_of_the_mean_size": 30.6, "mean_absolute_difference_in_changes_between_members_as_percent_of_their_mean_size": 22.8}}}, {"quantity": "the barrier, as the rise from the reactants to the highest of them, the top and the products, in eV", "methods_and_checks": ["Plane-wave PAW DFT. rev-vdW-DF2 made the structures and vibrations, from starts that learned potentials proposed, and r²SCAN+rVV10, optB88-vdW and RPBE are single points on those structures. optB88-vdW is close kin to rev-vdW-DF2, so their agreement shows little, and RPBE has no dispersion, so it binds large fragments too weakly. A star marks what is adsorbed. Each fragment is alone in its cell on a clean face, where a film that grows is crowded and rough. Energies are electronic, with no zero-point energy unless they say so. Against 15 barriers of small molecules on Ru, Rh, Ir and NiAl, derived from measurements (three are those of functionals that match molecular beams, one of them RPBE), the mean absolute error was 0.41 eV (46% of the mean size) in rev-vdW-DF2, 0.50 (55%) in r²SCAN+rVV10, 0.35 (39%) in optB88-vdW and 0.16 (18%) in RPBE. On average rev-vdW-DF2 put the 7 from the gas 0.56 eV (77%) too low, the 5 splittings on the surface 0.29 eV (31%) too low and the 3 recombinations 0.28 eV (22%) too high. In rev-vdW-DF2, 29 differences between them of over 0.2 eV (0.87 on average) were 58% off, and 86% had the right sign. So rev-vdW-DF2 missed our pass mark (0.2 eV and 25%, with differences under 50% off and 85% right in sign). RPBE met it. Trends between faces are barely tested. No measured case had a halogen, a precursor or a large ligand, or was on Mo or a silicide. In all 26 whole reactions that were checked against tabulated enthalpies (of metal halides, carbonyls and RuO₄), all four methods put the way from the gaseous precursor to the film too far uphill, by a mean 1.6 to 1.9 eV a molecule (47% to 57% of the mean size). Their spread doesn't show this error, and how it's shared among the steps is unknown."], "members": [{"member": "Mo(110)", "note": "MoH(Cp)* has a ring that lies on the slab, and holds its Mo by only one carbon, so it's well on the way to splitting. Mo(Cp)* has a ring that lies on the slab, and holds its Mo by only one carbon, so it's well on the way to splitting.", "rev-vdW-DF2": 0.33, "r²SCAN+rVV10": 0.34, "optB88-vdW": 0.36, "RPBE": 0.35}, {"member": "Mo(111)", "rev-vdW-DF2": 0.13, "r²SCAN+rVV10": 0.15, "optB88-vdW": 0.12, "RPBE": 0.13}, {"member": "Mo(321)", "rev-vdW-DF2": 0.18, "r²SCAN+rVV10": 0.18, "optB88-vdW": 0.18, "RPBE": 0.16}, {"member": "Mo₃Si(110)", "rev-vdW-DF2": 0.38, "r²SCAN+rVV10": 0.43, "optB88-vdW": 0.36, "RPBE": 0.43}, {"member": "Mo₅Si₃(110)", "rev-vdW-DF2": 0.07, "r²SCAN+rVV10": 0.06, "optB88-vdW": 0.08, "RPBE": 0.08}, {"member": "hexagonal MoSi₂(10-11)", "r²SCAN+rVV10": 0.75, "optB88-vdW": 0.74, "RPBE": 0.69}, {"member": "tetragonal MoSi₂(110)", "rev-vdW-DF2": 0.81, "r²SCAN+rVV10": 0.91, "optB88-vdW": 0.74, "RPBE": 0.62}, {"member": "tetragonal MoSi₂(112)", "rev-vdW-DF2": 0.07, "r²SCAN+rVV10": 0.08, "optB88-vdW": 0.06, "RPBE": 0.07}, {"member": "β-Mo₂N(001)", "rev-vdW-DF2": 0.63, "r²SCAN+rVV10": 0.65, "optB88-vdW": 0.53, "RPBE": 0.36}]}]}